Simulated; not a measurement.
{"material": "anatase TiO₂ with 3 Ge for Ti in 8 formula units, with its cations in a quasi-random order, stress-free", "wanted": "its permittivity, soft modes and gap, as a capacitor's dielectric", "series": ["anatase TiO₂ with 3 M for Ti in 8 formula units, with its cations in a quasi-random order, stress-free: M changes", "anatase TiO₂ with n times 1 Ge for Ti, with its cations in a quasi-random order, stress-free: the share changes"], "method": "Plane-wave PAW DFT in VASP 6.6.1 (a patched build, r10), at 0 K and without spin, in a neutral periodic cell, Ti₅Ge₃O₁₆. It has a cutoff of 600 eV, mostly the GW potentials, a correction for Pulay stress, and 8 k-points, moved a quarter of a step off Γ. Its cations' order is the one in that cell whose pair correlations are nearest to a random alloy's. The learned potential PET-MAD searched for distortions from 34 shaken starts, and PBEsol relaxed its lowest minimum. Each functional relaxed the atoms and the lattice itself, and went on downhill wherever a vibration at Γ was unstable, alone or with a strain, whose stiffness was taken from the learned potential. So only distortions with this cell's period were tried. Force constants are by central differences: along all 69 directions in PBEsol, and along the soft and polar ones (12 in r²SCAN+rVV10 and 13 in the LDA) in the others, with PBEsol's between the rest. Optical permittivities and Born charges are by perturbation theory, which VASP doesn't have for meta-GGAs. So each permittivity that is labelled r²SCAN+rVV10 has that functional's structure and forces, but PBEsol's optical part and Born charges on that structure. For fields of 1 MV/cm, the atoms are relaxed at fixed strain under the field's forces on their zero-field Born charges, with the symmetry that the field leaves. Gaps are on a finer mesh through Γ. A hybrid's is for the r²SCAN+rVV10 structure, as PBEsol's gap there plus the hybrid's change from it on a coarse mesh. The dielectric-dependent hybrid is PBE0 with its share of exact exchange set to 1 over PBEsol's mean optical permittivity there. In r²SCAN+rVV10 the force on an atom of Ge has a numerical ripple as it crosses the real-space grid. That was measured by sliding the whole crystal rigidly, at one k-point, and taken off the force constants, though some of it remains in the structure and in the values in a field. ", "definitions": "Permittivities are relative and at fixed strain, for one domain with classical ions at 0 K, and have no part from moving walls, hopping defects or carriers. a, b and c are the conventional axes of the ideal anatase structure, as this cell deforms them. Where it shears them, values along a, b and c are along the three perpendicular directions that lie nearest to them. A mean is a third of the trace. A numerical range is for every force constant being 0.1 eV/Å² stiffer or softer, and a permittivity is given as over a value where a direction that carries a dipole is too flat to resolve. The permittivity between two fields is the change in electric displacement over the change in field, each applied to the relaxed cell. An axis's soft mode is the lowest transverse vibration that gives at least a tenth of the ions' permittivity along it, or else the one that gives most. Where several give about a tenth, a slight change in the forces can change which that is. A negative frequency is an imaginary one. A polar distortion is one that allows a polarisation which the ions on their ideal sites wouldn't, and may be only a dopant's off-centring. Shifts are from the nearest ideal sites, less the anions' mean shift. Their polarisation has no part from the electrons, and includes that of the atoms that move around a dopant or vacancy, which isn't ferroelectricity. Space groups hold within 0.012 Å, and coordinations are Hoppe's effective ones. A cell's framework is the bonds of the cations on Ti's sites, up to 1.3 times each one's mean length. The cell counts as its phase while it keeps most of the ideal framework's bonds, gains few others, and keeps roughly its shape, so it may be tilted, distorted, or rebuilt around a dopant.", "known_errors": ["Against measurements, where the first method is judged by marks that were set beforehand. In these checks alone, a cell with any polar distortion counts as having a 1/ε of 0, since none of the measured crystals is ferroelectric.", "1/ε of rutile, anatase, SnO₂ and GeO₂ at room temperature, in r²SCAN+rVV10, PBEsol and the LDA: 7 values are off by a mean 27%, 31% and 21%, or with signs −23%, −31% and −19% (mark 20%). That misses.", "1/ε of rutile, titanates and BaZrO₃ under 50 K, in r²SCAN+rVV10, PBEsol and the LDA: 6 values are off by a mean 32%, 49% and 31%, or with signs −27%, −49% and −2.7% (mark 20%). That misses.", "1/ε between undoped oxides or their axes, in r²SCAN+rVV10, PBEsol and the LDA: 20 changes are off by 23%, 24% and 26% of their mean size (mark 50%); the sign is right in 20, 20 and 20 of 20 (mark 80%). That passes. Scored again afterwards, with each polar cell's own permittivity: 20 changes are off by 24%, 26% and 26% of their mean size; the sign is right in 20, 19 and 20 of 20.", "1/ε with doping or alloying, in rutile, perovskites and MgO, where Al in rutile has only a sign, in r²SCAN+rVV10, PBEsol and the LDA: 7 changes are off by 132%, 122% and 136% of their mean size (mark 50%); the sign is right in 8, 5 and 7 of 10 (mark 80%). That misses. Scored again afterwards, with each polar cell's own permittivity: 7 changes are off by 62%, 72% and 63% of their mean size; the sign is right in 8, 6 and 7 of 10.", "SrTiO₃'s permittivity between ±1 MV/cm at room temperature, from a fit that is probably extrapolated, and which of two directions in rutile a field lowers more, in r²SCAN+rVV10, PBEsol and the LDA: 1 value is off by 39%, 54% and 17%, or with signs 39%, 54% and 17% (mark 30%); the sign is right in 1, 1 and 1 of 1 (mark 100%). That misses.", "Undoped oxides' soft modes at room temperature, in r²SCAN+rVV10, PBEsol and the LDA: 11 values are off by a mean 17%, 27% and 15%, or with signs −14%, −27% and −9% (mark 15%). That misses.", "Undoped oxides' lattice constants at room temperature, in r²SCAN+rVV10, PBEsol and the LDA: 12 values are off by a mean 0.2%, 0.3% and 1.2%, or with signs −0.2%, −0.3% and −1.2% (mark 0.5%). That passes.", "Undoped oxides' optical permittivity, which for the first method is PBEsol's on its structure, in r²SCAN+rVV10, PBEsol and the LDA: 7 values are off by a mean 15%, 16% and 15%, or with signs 15%, 16% and 15% (mark 10%). That misses.", "Undoped oxides' gaps, mostly optical ones, in HSE06, the dielectric-dependent hybrid, r²SCAN+rVV10, PBEsol and the LDA: 18 values are off by a mean 8%, 6%, 29%, 42% and 40%, or with signs −2.6%, 3.0%, −29%, −42% and −40% (mark 10%); 11 changes are off by 38%, 20%, 38%, 48% and 43% of their mean size (mark 50%); the sign is right in 10, 11, 10, 9 and 10 of 11 (mark 80%). That passes.", "A ferroelectric cell's permittivity is that of one frozen domain. So a dopant or strain that makes it more polar can lower it here, and yet raise it at room temperature, by bringing the Curie point nearer. No such permittivity has a check against measurements.", "A finer k-mesh moved a soft mode's force constant by up to 0.1 eV/Å² in rutile, anatase and SrTiO₃, which is about 3% of a permittivity of 100, and 30% of one of 1,000. Equivalent axes can differ by as much. Four cases were repeated whole on finer meshes, which moved their gaps by under 1%.", "In the first 63 repeats in Quantum ESPRESSO, with other potentials, PBEsol's 1/ε differed by a median 3%. Soft crystals differed more: KTaO₃'s permittivity was about 330 here and 2,500 there, and BaO's 109 and 75.", "A doped cell is one arrangement, and not an average over them. So the arrangement, and the cell's shape, can decide the sign of a change, and of a trend with the share.", "The learned potential slightly favours polar forms. Of the first 135 cells that were searched again from another seed, two ended lower, by 1 and 4 meV per formula unit. "], "static_permittivity_along_a_b_c": {"r²SCAN+rVV10": [26.6, 26.6, 20.0], "PBEsol": [28.3, 28.3, 20.9], "LDA": [25.4, 25.4, 19.8]}, "mean_static_permittivity": {"r²SCAN+rVV10": 24.4, "PBEsol": 25.8, "LDA": 23.5}, "principal_static_permittivities": {"r²SCAN+rVV10": [18.8, 24.8, 29.6], "PBEsol": [19.4, 26.3, 31.8], "LDA": [18.4, 23.8, 28.3]}, "optical_permittivity_along_a_b_c": {"PBEsol on the r²SCAN+rVV10 structure": [5.64, 5.64, 5.58], "PBEsol": [5.62, 5.62, 5.57], "LDA": [5.6, 5.6, 5.55]}, "along b (the most polarisable axis in PBEsol)": {"static_permittivity's_numerical_range": {"r²SCAN+rVV10": [26.4, 26.8], "PBEsol": [28.0, 28.6], "LDA": [25.2, 25.6]}, "permittivity_between_fields_of_±1_MV_per_cm": {"r²SCAN+rVV10": 26.6, "PBEsol": 28.3, "LDA": 25.4}, "polarisation_gained_in_each_field_uC_per_cm2": {"r²SCAN+rVV10": [2.26, 2.27], "PBEsol": [2.41, 2.42], "LDA": [2.16, 2.16]}, "energy_stored_in_each_field_J_per_cm3": {"r²SCAN+rVV10": [1.13, 1.13], "PBEsol": [1.2, 1.21], "LDA": [1.08, 1.08]}}, "soft_mode_along_a_b_c_per_cm": {"r²SCAN+rVV10": [197, 197, 328], "PBEsol": [192, 192, 308], "LDA": [291, 291, 325]}, "its_share_of_the_ions'_permittivity": {"r²SCAN+rVV10": [0.13, 0.13, 0.15], "PBEsol": [0.13, 0.13, 0.14], "LDA": [0.22, 0.22, 0.16]}, "the_cell's_lowest_and_highest_optical_vibration_per_cm": {"PBEsol": [72, 805]}, "gap_eV": {"r²SCAN+rVV10": 2.71, "PBEsol": 2.33, "LDA": 2.31, "HSE06": 3.97, "dielectric-dependent hybrid": 4.01}, "dielectric-dependent_hybrid's_share_of_exact_exchange": 0.178, "space_group": {"r²SCAN+rVV10": "P2, barely polar", "PBEsol": "P2, barely polar", "LDA": "P2, barely polar"}, "a_b_c_A": {"r²SCAN+rVV10": [3.739, 3.739, 9.429], "PBEsol": [3.741, 3.741, 9.488], "LDA": [3.71, 3.71, 9.412]}, "angles_deg": {"r²SCAN+rVV10": [90.2, 90.2, 90.0], "PBEsol": [90.2, 90.2, 90.0], "LDA": [90.2, 90.2, 90.0]}, "volume_per_formula_unit_A3": {"r²SCAN+rVV10": 32.96, "PBEsol": 33.2, "LDA": 32.39}, "mean_polar_shift_of_Ti_along_a_b_c_A": {"r²SCAN+rVV10": [0.003, -0.003, 0.0], "PBEsol": [0.003, -0.003, 0.0], "LDA": [0.003, -0.003, 0.0]}, "polarisation_of_the_ions'_shifts_by_formal_charges_uC_per_cm2": {"r²SCAN+rVV10": 0.2, "PBEsol": 0.1, "LDA": 0.1}, "what_explains_them_in_r²SCAN+rVV10": {"by_element": {"Ge": {"mean_bond_A": 1.893, "shortest_bond_A": 1.877, "coordination": 6.0, "largest_shift_A": 0.05, "mean_PBEsol_born_charge_along_a_b_c_e": [4.94, 4.94, 4.48]}, "Ti": {"mean_bond_A": 1.943, "shortest_bond_A": 1.91, "coordination": 6.0, "largest_shift_A": 0.04, "mean_PBEsol_born_charge_along_a_b_c_e": [5.7, 5.7, 5.36]}, "O": {"largest_shift_A": 0.09, "mean_PBEsol_born_charge_along_a_b_c_e": [-2.71, -2.71, -2.52]}}, "framework's_bonds": {"ideal": 48, "lost": 0, "new": 0}, "valence_edge": {"over_the_mean_potential_at_the_oxygen_cores_eV": 122.47, "elements'_shares": {"O": 0.98}}, "conduction_edge": {"over_the_mean_potential_at_the_oxygen_cores_eV": 125.18, "elements'_shares": {"Ti": 0.98}}}, "changes": {"from": "anatase TiO₂, stress-free", "1000 over the mean static permittivity": {"r²SCAN+rVV10": 20.0, "PBEsol": 19.4, "LDA": 20.1, "methods_agree_on_the_sign": "yes"}, "the permittivity between fields of ±1 MV/cm along the most polarisable axis": {"r²SCAN+rVV10": -30.7, "PBEsol": -34.3, "LDA": -27.7, "methods_agree_on_the_sign": "yes"}, "the gap, in eV": {"r²SCAN+rVV10": 0.16, "PBEsol": 0.19, "LDA": 0.2, "HSE06": 0.28, "dielectric-dependent hybrid": 0.51, "methods_agree_on_the_sign": "yes"}}, "r²SCAN+rVV10_structure": {"cell_A": [[3.739, 3.739, -0.01], [3.739, -3.739, 0.0], [0.013, 0.013, -9.429]], "fractional_positions": {"Ge": "0.0000 0.5059 0.5000; 0.2468 0.7457 0.7453; 0.7532 0.7457 0.2547", "Ti": "0.5000 0.0075 0.5000; 0.2525 0.2464 0.2517; 0.0000 0.0001 0.0000; 0.7475 0.2464 0.7483; 0.5000 0.5032 0.0000", "O": "0.9981 0.5007 0.2976; 0.0019 0.5007 0.7024; 0.0003 0.9925 0.7884; 0.5039 0.9957 0.2921; 0.2484 0.2526 0.0452; 0.2469 0.2551 0.4603; 0.4961 0.9957 0.7079; 0.9997 0.9925 0.2116; 0.2469 0.7488 0.5443; 0.2494 0.7503 0.9483; 0.4967 0.5039 0.7883; 0.7531 0.2551 0.5397; 0.7506 0.7503 0.0517; 0.7531 0.7488 0.4557; 0.7516 0.2526 0.9548; 0.5033 0.5039 0.2117"}}, "run_times": ["a search with the learned potential PET-MAD (24 atoms): 43 s on 16 vCPUs (Intel Xeon).", "PBEsol relaxation in VASP, 2 runs (24 atoms): 101 to 148 s each on 16 vCPUs (AMD EPYC).", "PBEsol forces on displaced atoms in VASP, 3 runs (24 atoms): 749 to 1,820 s each on 16 vCPUs (AMD EPYC, Intel Xeon).", "r²SCAN+rVV10 relaxation in VASP (24 atoms): 1,029 s on 16 vCPUs (AMD EPYC).", "PBEsol permittivity and Born charges by perturbation theory in VASP, 2 runs (24 atoms): 778 to 873 s each on 16 vCPUs (AMD EPYC).", "r²SCAN+rVV10 forces on displaced atoms in VASP, 3 runs (24 atoms): 635 to 1,406 s each on 16 vCPUs (AMD EPYC).", "r²SCAN+rVV10 forces on a crystal that slides across the grid in VASP, 2 runs (24 atoms): 981 to 983 s each on 16 vCPUs (AMD EPYC).", "r²SCAN+rVV10 relaxation under constant forces in VASP, 2 runs (24 atoms): 483 to 570 s each on 16 vCPUs (AMD EPYC, Intel Xeon).", "r²SCAN+rVV10 levels on a fine mesh in VASP (24 atoms): 488 s on 16 vCPUs (Intel Xeon).", "PBEsol relaxation under constant forces in VASP, 2 runs (24 atoms): 144 to 166 s each on 16 vCPUs (AMD EPYC).", "PBEsol levels on a fine mesh in VASP, 2 runs (24 atoms): 304 to 381 s each on 16 vCPUs (AMD EPYC).", "LDA relaxation in VASP (24 atoms): 133 s on 16 vCPUs (Intel Xeon).", "LDA forces on displaced atoms in VASP, 3 runs (24 atoms): 95 to 1,103 s each on 16 vCPUs (AMD EPYC, Intel Xeon).", "LDA permittivity and Born charges by perturbation theory in VASP (24 atoms): 759 s on 16 vCPUs (AMD EPYC).", "LDA relaxation under constant forces in VASP, 2 runs (24 atoms): 119 to 151 s each on 16 vCPUs (AMD EPYC).", "LDA levels on a fine mesh in VASP (24 atoms): 321 s on 16 vCPUs (AMD EPYC).", "HSE06 single point in VASP (24 atoms): 1,100 s on 32 vCPUs (Intel Xeon).", "dielectric-dependent hybrid single point in VASP (24 atoms): 693 s on 32 vCPUs (AMD EPYC)."]}